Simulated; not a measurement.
{"material": "amorphous SiO₂/largely crystalline HfO₂ with an oxide layer of Li, at 3.6×10¹⁴ cations/cm²", "family": "thinner and thicker dipole layers between amorphous silica and largely crystalline hafnia", "design": {"dopant": "Li", "codopant": null, "share": 50, "cations": 4}, "added_cations_1e14_per_cm2": {"Li": 3.63}, "method": "Learned potentials made this structure. NEP89 quenched the two films, and PET-MAD relaxed them, and then, with every mass set to 25 u, melted the middle of the stack at 5000 K, held it at 3200 K for 4.5 ps, cooled it to 1400 K in 9 ps and then to 100 K, and relaxed it. r²SCAN at 500 eV (PAW, Γ point, dipole correction) then relaxed it for up to 12 steps, towards 0.12 eV/Å. Atoms tagged 0 stayed where the potentials put them, and those tagged 2 moved as one body. The undoped stacks' and crystalline oxides' values were calculated beforehand in the DFT code, with the same PAW files. A threshold shift is the vacuum step of a blank, which is the same stack with a layer of HfO₂, less this stack's. The blank's layer has as many cations as this one. What HSE06 adds to the blank is taken from a blank with eight. No cell was tested for whether bonds still join the silica to the hafnia.", "check_against_measurements": "At this dose the method failed its check. With La, Al and Y, mean shifts from the blank were 0.165 V off, where predicting no shift gives 0.166, though the three came out in the measured order. From the stack with no layer, which wasn't the check's zero, they were 0.05 V off. The measured values were interpolated or scaled from other doses, and the other elements and quantities are unchecked at this one. No measured shift was compared for Li.", "limits": "There is no silicon channel, gate metal or fixed charge, and the layer was put at the interface by hand. The potentials have no explicit long-range electrostatics. PET-MAD's energies favour large dipoles more than r²SCAN's do, so it probably exaggerates differences between layers. The slab's free faces can set its gap. The melt's height is fixed by an assumed volume for each oxide, which the added thickness mostly repeats.", "note": "This is one small glass. Its step scatters from glass to glass by 0.6 to 1.2 V, depending on the layer, so only the mean of many is a prediction. A state's shares are as the DFT code divides it among the atoms, and another division would give other shares.", "zero_of_the_shifts": "The blank only adds HfO₂ to HfO₂, which should shift nothing, yet its vacuum step lies 0.21 ± 0.05 V from that of the stack with no layer, for an unknown cause. So the zero of these shifts is unsure by about that much, and those from the blank were mostly more negative than the measured ones.", "threshold_shift_of_all_cells_V": {"mean": -0.721, "standard_error": 0.085, "cells": 127, "mean_from_the_stack_with_no_layer": -0.509}, "r2SCAN": {"vacuum_step_hafnia_less_silica_eV": 0.287, "slab_gap_eV": 3.495, "highest_filled_state_shares": {"Si": 0.0, "O": 0.95, "Hf": 0.05, "Li": 0.0}, "lowest_empty_state_shares": {"Si": 0.29, "O": 0.66, "Hf": 0.03, "Li": 0.03}, "threshold_shift_V": -2.223, "largest_force_left_eV_per_angstrom": 0.083, "dopants": {"Li": {"effective_coordination_number": 3.23, "oxygen_bond_angstrom": 1.98, "share_of_its_oxygens_on_Si": 0.6, "share_of_its_oxygens_on_Hf": 0.8}}, "Si_O_Si_bridges": 43, "oxygens_on_one_Si": 9, "O_O_bonds": 0}, "structure_from_the_learned_potentials": {"cell_angstrom": [10.5, 10.5, 27.0], "elements": "Si O O O O Si Si O O O Si O Si O O Si Si O Si Si O O O O O O O Si O O Si O O O O O O O Si O Si Si O O Si O Si O O O O Si O O O O Si O O O Si O O Si O O Si O O Si Si Si O Hf Hf O O O O O O O O Hf O Hf O O O O O Hf O Hf O Hf O O O O O Hf Hf O O Hf Hf O O O O O Hf Hf O O O O Hf Hf O O O O Hf Hf O O O O Hf Hf O O Hf Hf O Hf Hf O O O Hf O Li Li Li O Li O", "tags": "000001011011011100101010101100101100001101100101011011011110000110100100221222121111112221212121122121112212111222111122122112111222222112212211111111", "positions_angstrom": [[2.89, 8.423, 5.841], [7.888, 6.806, 6.189], [8.286, 2.009, 7.167], [9.665, 8.575, 5.693], [4.387, 8.602, 5.266], [8.636, 1.578, 12.595], [6.776, 9.222, 8.722], [4.341, 3.786, 9.605], [1.321, 6.975, 11.878], [8.072, 8.752, 7.858], [2.379, 8.806, 14.415], [9.295, 1.873, 11.074], [1.938, 3.24, 6.908], [7.19, 10.458, 9.672], [10.315, 5.118, 10.428], [8.931, 5.786, 9.959], [1.843, 8.073, 8.382], [3.144, 2.26, 6.428], [7.852, 6.514, 11.892], [1.388, 6.0, 6.383], [5.793, 1.905, 10.622], [4.971, 0.527, 5.676], [1.73, 7.298, 14.474], [1.742, 9.541, 5.484], [1.001, 4.441, 12.6], [8.966, 5.626, 8.377], [8.857, 7.244, 10.777], [1.068, 5.474, 11.349], [0.643, 9.047, 7.841], [0.4, 2.81, 6.604], [10.409, 1.089, 10.25], [2.182, 4.626, 6.145], [4.053, 7.419, 11.338], [3.465, 4.388, 13.103], [7.006, 9.18, 5.431], [5.868, 2.868, 6.12], [1.496, 6.551, 7.914], [10.315, 5.756, 6.085], [2.509, 8.022, 11.467], [6.152, 8.039, 9.661], [8.16, 8.385, 6.264], [6.396, 0.458, 11.018], [7.36, 0.617, 12.273], [10.125, 0.452, 6.213], [8.85, 5.644, 6.754], [2.642, 9.034, 12.737], [0.329, 9.528, 6.303], [2.144, 8.386, 9.928], [4.987, 1.571, 8.179], [0.922, 0.222, 10.983], [2.38, 5.246, 10.416], [9.874, 1.693, 7.185], [9.63, 0.684, 13.494], [5.346, 9.766, 11.414], [2.157, 7.042, 5.405], [6.453, 7.31, 12.129], [5.488, 8.166, 11.131], [2.401, 2.784, 11.118], [7.657, 5.214, 10.846], [5.635, 9.435, 7.595], [4.702, 1.822, 6.587], [6.578, 3.609, 8.481], [3.113, 8.473, 7.458], [2.282, 3.376, 12.674], [1.379, 10.042, 14.668], [1.97, 3.516, 8.493], [2.768, 3.785, 9.868], [10.328, 1.296, 8.67], [8.047, 4.34, 6.29], [5.471, 2.704, 9.252], [7.188, 3.207, 7.012], [5.518, 9.542, 5.982], [3.496, 2.112, 19.907], [10.495, 0.641, 21.3], [2.811, 5.607, 14.747], [6.991, 2.111, 19.911], [5.24, 4.599, 21.677], [5.246, 7.04, 21.728], [3.384, 6.358, 16.513], [5.247, 9.848, 21.673], [8.169, 2.953, 13.231], [8.51, 6.072, 13.283], [9.331, 4.351, 15.755], [3.543, 9.759, 17.449], [5.093, 8.537, 17.956], [0.031, 4.543, 17.453], [10.492, 4.639, 19.72], [10.49, 7.362, 19.914], [0.0, 9.89, 19.716], [8.749, 3.44, 18.108], [1.748, 9.845, 21.671], [5.355, 7.106, 16.044], [3.493, 4.64, 19.721], [3.608, 4.803, 17.686], [10.493, 2.114, 19.914], [7.373, 4.931, 17.552], [1.767, 8.827, 17.953], [3.494, 7.36, 19.917], [8.741, 4.599, 21.675], [2.03, 2.192, 13.728], [6.998, 7.358, 19.908], [1.906, 2.447, 15.807], [9.943, 10.461, 15.34], [1.098, 6.161, 17.635], [1.748, 1.787, 21.723], [3.496, 0.641, 21.298], [5.192, 2.25, 16.535], [8.739, 7.043, 21.735], [8.702, 8.652, 18.154], [8.268, 0.369, 16.365], [9.015, 6.069, 17.709], [3.5, 9.885, 19.716], [6.994, 5.892, 21.304], [8.742, 3.229, 20.202], [6.941, 5.808, 15.677], [3.604, 8.93, 15.51], [5.484, 5.786, 17.707], [3.257, 1.145, 16.573], [6.992, 0.643, 21.302], [8.743, 8.479, 20.199], [6.87, 3.196, 15.946], [1.741, 4.595, 21.676], [8.747, 9.852, 21.667], [6.662, 8.566, 15.852], [7.934, 4.466, 14.531], [1.743, 8.476, 20.199], [3.801, 3.686, 15.903], [1.356, 4.394, 15.58], [5.116, 3.317, 18.123], [5.241, 1.792, 21.73], [5.242, 3.231, 20.202], [5.246, 8.477, 20.201], [1.737, 7.037, 21.729], [6.994, 9.888, 19.719], [10.489, 5.891, 21.305], [7.071, 9.638, 17.402], [1.832, 3.456, 17.957], [1.744, 3.229, 20.2], [3.49, 5.89, 21.307], [0.169, 1.621, 16.205], [8.741, 1.792, 21.729], [6.995, 4.636, 19.72], [10.438, 7.768, 17.564], [5.528, 0.497, 17.357], [4.667, 5.848, 12.556], [8.671, 2.19, 16.706], [10.206, 7.105, 14.391], [4.59, 6.468, 14.282], [1.336, 0.42, 12.867], [10.015, 8.458, 15.756]]}, "structure_after_r2SCAN": {"cell_angstrom": [10.5, 10.5, 27.0], "elements": "Si O O O O Si Si O O O Si O Si O O Si Si O Si Si O O O O O O O Si O O Si O O O O O O O Si O Si Si O O Si O Si O O O O Si O O O O Si O O O Si O O Si O O Si O O Si Si Si O Hf Hf O O O O O O O O Hf O Hf O O O O O Hf O Hf O Hf O O O O O Hf Hf O O Hf Hf O O O O O Hf Hf O O O O Hf Hf O O O O Hf Hf O O O O Hf Hf O O Hf Hf O Hf Hf O O O Hf O Li Li Li O Li O", "tags": "000001011011011100101010101100101100001101100101011011011110000110100100221222121111112221212121122121112212111222111122122112111222222112212211111111", "positions_angstrom": [[2.89, 8.423, 5.841], [7.888, 6.806, 6.189], [8.286, 2.009, 7.167], [9.665, 8.575, 5.693], [4.387, 8.602, 5.266], [8.639, 1.643, 12.56], [6.776, 9.222, 8.722], [4.342, 3.806, 9.569], [1.35, 6.99, 11.87], [8.072, 8.752, 7.858], [2.427, 8.875, 14.375], [9.304, 1.896, 11.035], [1.938, 3.24, 6.908], [7.178, 10.478, 9.648], [10.319, 5.189, 10.411], [8.938, 5.856, 9.953], [1.843, 8.073, 8.382], [3.144, 2.26, 6.428], [7.897, 6.631, 11.878], [1.388, 6.0, 6.383], [5.795, 1.932, 10.621], [4.971, 0.527, 5.676], [1.771, 7.373, 14.43], [1.742, 9.541, 5.484], [0.995, 4.43, 12.545], [8.966, 5.626, 8.377], [8.881, 7.338, 10.72], [1.083, 5.496, 11.331], [0.643, 9.047, 7.841], [0.4, 2.81, 6.604], [10.415, 1.082, 10.246], [2.182, 4.626, 6.145], [4.079, 7.428, 11.311], [3.47, 4.44, 13.026], [7.006, 9.18, 5.431], [5.868, 2.868, 6.12], [1.496, 6.551, 7.914], [10.315, 5.756, 6.085], [2.536, 8.037, 11.459], [6.148, 8.051, 9.658], [8.16, 8.385, 6.264], [6.407, 0.484, 11.007], [7.386, 0.638, 12.248], [10.125, 0.452, 6.213], [8.85, 5.644, 6.754], [2.689, 9.076, 12.691], [0.329, 9.528, 6.303], [2.157, 8.389, 9.916], [4.987, 1.571, 8.179], [0.936, 0.211, 10.964], [2.383, 5.27, 10.379], [9.874, 1.693, 7.185], [9.664, 0.794, 13.457], [5.338, 9.81, 11.388], [2.157, 7.042, 5.405], [6.509, 7.431, 12.137], [5.495, 8.209, 11.134], [2.418, 2.796, 11.093], [7.66, 5.321, 10.846], [5.635, 9.435, 7.595], [4.702, 1.822, 6.587], [6.578, 3.609, 8.481], [3.113, 8.473, 7.458], [2.298, 3.402, 12.647], [1.434, 10.119, 14.601], [1.97, 3.516, 8.493], [2.773, 3.803, 9.86], [10.328, 1.296, 8.67], [8.047, 4.34, 6.29], [5.465, 2.713, 9.249], [7.188, 3.207, 7.012], [5.518, 9.542, 5.982], [3.565, 2.168, 19.807], [10.564, 0.698, 21.2], [2.85, 5.685, 14.698], [7.06, 2.168, 19.812], [5.309, 4.655, 21.577], [5.315, 7.096, 21.628], [3.443, 6.424, 16.437], [5.316, 9.905, 21.573], [8.133, 3.037, 13.112], [8.596, 6.185, 13.237], [9.394, 4.405, 15.636], [3.623, 9.836, 17.389], [5.167, 8.595, 17.854], [0.084, 4.61, 17.359], [10.561, 4.696, 19.62], [10.559, 7.419, 19.815], [0.07, 9.947, 19.616], [8.8, 3.504, 18.0], [1.817, 9.902, 21.571], [5.416, 7.182, 15.958], [3.562, 4.696, 19.621], [3.696, 4.864, 17.602], [10.562, 2.17, 19.814], [7.43, 4.999, 17.488], [1.838, 8.889, 17.86], [3.563, 7.417, 19.817], [8.81, 4.655, 21.575], [2.079, 2.223, 13.699], [7.067, 7.415, 19.808], [1.971, 2.504, 15.795], [9.992, 10.548, 15.298], [1.152, 6.223, 17.514], [1.817, 1.844, 21.623], [3.565, 0.698, 21.198], [5.263, 2.301, 16.44], [8.808, 7.1, 21.635], [8.761, 8.719, 18.05], [8.296, 0.459, 16.263], [9.069, 6.129, 17.614], [3.569, 9.942, 19.616], [7.063, 5.949, 21.204], [8.811, 3.285, 20.102], [7.0, 5.878, 15.599], [3.67, 8.992, 15.436], [5.543, 5.861, 17.624], [3.335, 1.198, 16.49], [7.062, 0.7, 21.202], [8.812, 8.535, 20.1], [6.929, 3.259, 15.83], [1.81, 4.652, 21.576], [8.816, 9.908, 21.568], [6.714, 8.641, 15.745], [7.969, 4.533, 14.465], [1.812, 8.533, 20.099], [3.866, 3.743, 15.827], [1.419, 4.448, 15.491], [5.21, 3.379, 18.02], [5.31, 1.848, 21.63], [5.312, 3.287, 20.102], [5.316, 8.533, 20.101], [1.806, 7.094, 21.629], [7.063, 9.945, 19.619], [10.558, 5.948, 21.205], [7.134, 9.703, 17.31], [1.898, 3.505, 17.851], [1.813, 3.286, 20.1], [3.56, 5.947, 21.207], [0.228, 1.685, 16.171], [8.81, 1.848, 21.629], [7.064, 4.693, 19.62], [10.514, 7.842, 17.486], [5.584, 0.563, 17.297], [4.7, 5.814, 12.518], [8.711, 2.28, 16.59], [10.22, 7.208, 14.339], [4.634, 6.521, 14.195], [1.38, 0.486, 12.846], [10.075, 8.553, 15.685]]}, "run_times": ["melt and quench of 2 cells with the learned potential PET-MAD, 64 runs (150 atoms): 2,123 to 4,184 s each on 4 vCPUs (AMD EPYC, Intel Xeon).", "r²SCAN relaxation, 127 runs (150 atoms): 63 to 584 s each on 16 vCPUs (AMD EPYC, Intel Xeon).", "HSE06 single point, 4 runs (150 atoms): 293 to 664 s each on 16 vCPUs (AMD EPYC)."]}